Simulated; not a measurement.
{"formula": "NH4Fe(HPO3)2", "space_group": "P6_3mc", "property": "relaxed structure and formation energy", "method": {"name": "r²SCAN+U+rVV10 (U = 2.5 eV on Fe)", "program": "dft", "known_error": "On oxides and halides with a U in our tests, it missed measured formation enthalpies by 0.03 eV per atom and volumes by 2% on average. Its competing phases and elements may have used one too. Put on one zero, their energies agreed within 0.13 meV per atom in nine of ten, but about one magnetic run in fifty ended in another state."}, "notes": ["A learned potential took the relaxation's first steps, and DFT finished it. No distortion of lower symmetry was looked for, except any that an order of spins or orbitals brings, so the crystal may be unstable against one.", "The hull is built from a list of measured and predicted phases of these elements, in the same method. Most of those were relaxed by a learned potential and then loosely by DFT, which in a few left the potential's cell as it was.", "The energies of the metals with a U, and of O₂, F₂ and Cl₂, each have a shift that is fitted to measured formation enthalpies.", "The formation energy leaves out zero-point energy, which matters with so much hydrogen, and in our tests those of compounds rich in N–H bonds lay 0.06 to 0.19 eV per atom below their measured enthalpies.", "A label such as H1 counts that element's sites, in the structure's order.", "The formation energy is relative to N₂ molecules, H₂ molecules, Fe's fitted energy, black P (measured enthalpies usually start from red P or else from white P, which lies higher) and O₂'s fitted energy.", "Our list of phases has no other structure of this formula, so none was compared.", "Its gap is called direct or indirect in the zone of the magnetic cell, which is twice as large as the crystal's primitive cell and folds its bands.", "In our tests on oxides, the gap in r²SCAN with a U missed measured ones by 0.5 eV on average, and was about as often too wide as too narrow.", "r²SCAN+U+rVV10 can choose the wrong magnetic order, or give one to a crystal that really has none."], "structure": {"cell": {"a": 5.338, "c": 12.665}, "sites": [["N", "2b", "1/3", "2/3", 0], ["H", "2a", 0, 0, 0.2393], ["H", "2b", "1/3", "2/3", 0.0807], ["H", "2b", "1/3", "2/3", 0.5599], ["H", "6c", 0.2295, 0.7705, 0.972], ["Fe", "2b", "1/3", "2/3", 0.2965], ["P", "2a", 0, 0, 0.3491], ["P", "2b", "1/3", "2/3", 0.6705], ["O", "6c", 0.1566, 0.8434, 0.3893], ["O", "6c", 0.4921, 0.5079, 0.703]], "relaxed_in": "r²SCAN+U+rVV10 (U = 2.5 eV on Fe)", "before_relaxation": {"source": "a calculated one from the Materials Cloud three-dimensional crystals database, as copied in the data set Massive Atomic Diversity", "space_group": "P6_3mc", "cell": {"a": 5.356, "c": 12.802}, "sites": [["N", "2b", "1/3", "2/3", 0], ["H", "2a", 0, 0, 0.2412], ["H", "2b", "1/3", "2/3", 0.0809], ["H", "2b", "1/3", "2/3", 0.563], ["H", "6c", 0.2287, 0.7713, 0.9715], ["Fe", "2b", "1/3", "2/3", 0.2982], ["P", "2a", 0, 0, 0.3511], ["P", "2b", "1/3", "2/3", 0.6737], ["O", "6c", 0.1574, 0.8426, 0.3915], ["O", "6c", 0.493, 0.507, 0.7061]]}}, "values": {"formation_energy_eV_per_atom": -1.39, "energy_above_hull_meV_per_atom": 37, "band_gap_eV": 2.6, "gap_is_direct": true, "least_direct_gap_eV": 2.6, "density_g_per_cm3": 2.49, "volume_Å3_per_atom": 9.77, "magnetic_order": "antiferromagnetic", "kind_of_order_is_decided_in_this_method": true, "net_moment_μB_per_formula_unit": 0.0, "dimensions_of_bonding": 2, "is_polar": true, "nearest_neighbours_Å": {"N–H": 1.02, "H–P": 1.39, "P–O": 1.52, "Fe–O": 2.0}, "neighbours": {"N": "4 H at 1.02 Å", "H1 and H3": "1 P at 1.39 to 1.40 Å", "H2": "1 N at 1.02 Å, facing 3 O at 2.24 Å (N–H···O 134°)", "H4": "1 N at 1.02 Å, facing 2 O at 2.15 Å (N–H···O 141°)", "Fe": "6 O (3 at 2.00 and 3 at 2.01 Å) [FeO₆ octahedron]", "P1 and P2": "1 H at 1.39 to 1.40 Å and 3 O at 1.52 to 1.53 Å", "O1 and O2": "1 P at 1.52 to 1.53 Å and 1 Fe at 2.00 to 2.01 Å (P–O–Fe 125 to 159°)"}, "lowest_mixture_of_other_formulas": [{"formula": "(NH4)2Fe3(P2O7)2·2H2O", "space_group": "P2_1/c", "share_of_atoms": 0.771, "formation_energy_eV_per_atom": -1.61, "structure_is_from": "the Materials Project"}, {"formula": "(NH4)2HPO4", "space_group": "P2_1/c", "share_of_atoms": 0.167, "formation_energy_eV_per_atom": -1.111, "structure_is_from": "the Materials Project"}, {"formula": "PH3", "space_group": "Pnma", "share_of_atoms": 0.04, "formation_energy_eV_per_atom": -0.027, "structure_is_from": "our own calculations"}, {"formula": "P15H", "space_group": "P-1", "share_of_atoms": 0.023, "formation_energy_eV_per_atom": -0.005, "structure_is_by_analogy": true}], "energy_above_that_mixture_meV_per_atom": 37}, "notes_on_the_results": {"notes": ["Through its 6 O, Fe shares corners with 6 P. Through its 3 O, each P shares corners with 3 Fe. That count leaves out N.", "The strongest bonds, judged by their lengths, form layers and separate NH₄ groups, and the shortest contact between those is H–O at 2.15 Å. Between atoms other than H it is N–O at 3.02 Å.", "Occupations of the d shells' natural orbitals, out of 1 for each spin, with U = 2.5 eV on Fe: Fe, majority 1.00 × 3, 0.99 × 2 and minority 0.21 × 2, 0.09 × 2, 0.07."]}, "run_times": {"relaxation_and_ground_state": ["The learned potential PET-OMat, first guess at the structure, which DFT may not use (32 atoms): 12 s on 4 vCPUs (AMD EPYC).", "r²SCAN+U+rVV10 single point, 9 runs (spin-polarised): from 10 s (32 atoms, 50 k-points) to 32 s (64 atoms, 36 k-points, light settings) on 16 vCPUs (AMD EPYC), summing to 2.6 min.", "r²SCAN+U+rVV10 relaxation, 4 runs (spin-polarised): from 17 s (32 atoms, 144 k-points, 2 steps) to 72 s (64 atoms, 72 k-points, 3 steps) on 16 vCPUs (AMD EPYC), summing to 2.3 min.", "r²SCAN+U+rVV10 single point (32 atoms, 50 k-points, light settings): 27 s on 4 vCPUs (AMD EPYC).", "r²SCAN+U+rVV10 single point with band energies, 2 runs (64 atoms, 72 k-points, spin-polarised): 74 s (bands at 4 k-points) and 1.9 min (bands at 42 k-points) on 16 vCPUs (AMD EPYC).", "Together these used 2.2 vCPU-hours."]}}